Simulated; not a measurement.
{"formula": "MoO3", "space_group": "Pnma", "property": "the optical frequencies, with the atoms that move in each", "method": {"name": "lattice dynamics at Γ, starting from the crystal as relaxed in rev-vdW-DF2", "program": "VASP 6.6.1", "run_in": "rev-vdW-DF2", "as_run": ["VASP calculated the vibrations at Γ from displacements in rev-vdW-DF2, for the relaxed crystal."], "in_general": "The harmonic frequencies at the zone centre of the primitive cell are calculated in the ground state's own method and magnetic order, for a metal or an insulator. They leave out the longitudinal shift, anharmonicity and the rest of the zone, so they can't show that a crystal is stable. Against 15 or more crystals' measurements, r²SCAN's and HSE06's highest frequency was typically 2 or 3% off, more if soft. Our DFT code gives the force constants, or VASP the forces on displaced atoms, from which our own scripts take them. The scripts impose the crystal's symmetry and the acoustic sum rule, and find the modes."}, "notes": ["VASP calculated the vibrations at Γ from displacements in rev-vdW-DF2, for the relaxed crystal."], "structure": {"cell": {"a": 14.258, "b": 3.698, "c": 3.908}, "sites": [["Mo", "4c", 0.1024, 0.25, 0.0724], ["O", "4c", 0.0866, 0.25, 0.5195], ["O", "4c", 0.2198, 0.25, 0.032], ["O", "4c", 0.4352, 0.25, 0.4989]], "relaxed_in": "rev-vdW-DF2", "starting_structure": "a measured one from the Crystallography Open Database"}, "values": {"lowest_optical_vibration_at_Γ_in_cm⁻¹": 35, "highest_vibration_at_Γ_without_the_longitudinal_shift_in_cm⁻¹": 1017}, "notes_on_the_results": {"notes": ["Optical vibrations at Γ in cm⁻¹, each with the element that has the largest share of its kinetic energy: 35 (66% Mo), 47 (69% Mo), 52 (70% Mo), 74 (71% Mo), 91 (77% Mo), 101 (74% Mo), 117 (85% Mo), 134 (70% Mo), 138 (70% Mo), 179 (100% O), 194 (91% O), 211 (89% O), 216 (96% O), 229 (98% O), 233 (100% O), 245 (99% O), 247 (70% O), 258 (99% O), 264 (85% O), 271 (83% O), 278 (87% O), 320 (85% O), 321 (84% O), 323 (89% O), 328 (82% O), 338 (94% O), 347 (92% O), 349 (96% O), 351 (92% O), 406 (81% O), 444 (90% O), 445 (90% O), 458 (84% O), 522 (97% O), 522 (97% O), 623 (98% O), 623 (98% O), 743 (91% O), 746 (91% O), 747 (91% O), 749 (91% O), 970 (88% O), 1010 (85% O), 1013 (85% O), 1017 (85% O). In a polar crystal these are the transverse frequencies.", "Each element's frequency in cm⁻¹, if one of its atoms moved in every primitive cell, all in step, with the other atoms held, as a root mean square over sites and directions: Mo 306 and O 496. That leaves out the forces between an atom and its own copies, the nearest 3.7 Å away, so an atom that moved alone could be far faster. The root mean square of all the frequencies at Γ, with the three acoustic ones as zero, is 456 cm⁻¹."]}, "run_times": {"this_calculation": ["VASP, rev-vdW-DF2 forces in one displaced cell for Γ phonons, 16 runs (16 atoms, 72 k-points): 1.8 to 6.5 min each on 16 vCPUs, summing to 52 min."]}}